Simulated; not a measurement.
{"formula": "Al", "space_group": "Im-3m", "property": "optical response and colour of a metal", "method": {"name": "r²SCAN", "program": "dft", "known_error": "In our tests on 21 metals, its reflectance near 633 nm missed the measured one by 4 percentage points in the median, but by 19 to 28 in copper, TiN and AuAl₂, and in an earlier test by 38 in VN."}, "notes": ["The spectrum is that of independent particles, without local fields or spin–orbit coupling. The free electrons' damping isn't calculated, but taken as 0.1 eV. The transitions between bands are smeared by 0.1 eV, and their lifetimes, which would smooth peaks and dips, are left out.", "A reflectance is a flat surface's at normal incidence, and the colour is that of its mirror reflection in daylight. They and ε are means over polarisations. The film is free-standing and has that mean ε, and the sunlight is AM1.5G. The sphere is far smaller than the wavelength, and a value for a range is a mean over photon energy.", "The lowest plasmon is taken as the first energy at which ε₁ rises through zero with an ε₂ under 2, or under 5 if that zero is sharp. The strongest peak of energy loss can lie far higher. Over 8 eV ε₁ often grazes zero, so the plasmon can be many eV wide, and another zero could have counted. Its energy hasn't been tested against measurement.", "The remaining notes are on the crystal's structure and ground state.", "A real form can lie above another if it is made at high pressure or temperature. DFT can also misrank two forms, as r²SCAN puts rutile above anatase, and hcp Co above bcc."], "caution": "The crystal's structure or ground state is in some doubt; see the notes after the results.", "structure": {"cell": {"a": 3.189}, "sites": [["Al", "2a", 0, 0, 0]], "relaxed_in": "r²SCAN", "starting_structure": "a calculated one from the Materials Project"}, "values": {"unscreened_plasma_energy_of_free_electrons_eV": 13.56, "lowest_plasmon_eV": 15.9, "interband_onset_eV": null, "reflectance_percent": {"450 nm": 95, "550 nm": 95, "633 nm": 95, "650 nm": 95}, "permittivity_at_633_nm": {"ε1": -64, "ε2": 14}, "interband_ε2": {"0.5 eV": 17, "0.75 eV": 21, "1 eV": 123, "1.25 eV": 51, "1.5 eV": 25, "2 eV": 10, "3 eV": 2.8, "5 eV": 0.55}, "plasmonic_quality_−ε1/ε2_at_633_nm": 4.7, "colour_CIELAB": {"L*": 98, "a*": 0, "b*": 0, "C*": 0}, "sunlight_absorbed_by_an_opaque_piece_percent": 5, "daylight_through_a_10_nm_film_percent": 8, "absorption_of_a_small_sphere_in_water_um2_per_um3": {"400 to 700 nm": 1.3, "700 to 1350 nm": 0.43}, "mean_interband_ε2_from_800_to_2500_nm": 50}, "measured": ["Measured on Al (Fm-3m): plasma energy 14.76 eV (Drude fit to measurements, epsilon infinity taken as 1).", "Measured on Al (Fm-3m): plasma energy 15.2 eV (from fit of measured dielectric function to free-electron model, optical).", "Measured on Al (Fm-3m): plasma energy 12.3 eV (Drude fit to optical data)."], "ground_state": {"method": "r²SCAN", "program": "dft", "energy_above_hull_meV_per_atom": 114, "magnetic_order": "none"}, "notes_on_the_results": {"notes": ["With the transitions between bands, the lowest plasmon lies at 15.90 eV, where the mean ε₁ rises through zero and ε₂, with the free electrons' part, is 0.04.", "Up to 8 eV, the mean ε₂ of the transitions between bands has a local peak of 128 at 1.0 eV. It is already over 1 at 0.3 eV, the lowest energy that is looked at, so no onset is given. But it falls under 1 higher up. Counting only energies below 5 eV, it stays there longest from 4.17 eV, and that stretch lasts up to 19 eV, as far as is looked. A clear window, in which it stays under 1 just above the plasmon, is looked for only where the plasmon lies under 5 eV.", "The absorption of a small sphere of it in water has no strong, clear peak between 0.5 and 5 eV, but rises to 12 μm² per μm³ by 5 eV. The sphere's plasmon needs ε₁ near −3.5 and a small ε₂.", "The remaining notes are on the crystal's structure and ground state.", "Another structure of this formula, a measured one (COD 9012002) in space group Fm-3m, lies 113 meV per atom below the crystal."]}, "run_times": {"this_property": ["r²SCAN single point with independent-particle optics (1 atom, 16×16×16 k-mesh, 6 empty bands): 5 s on 4 vCPUs (Intel Xeon)."]}}